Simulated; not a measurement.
{"film": "amorphous In–Zn oxide (In:Zn = 5:1)", "defect": "one added H", "method": "Plane-wave PAW DFT in VASP 6.6.1, with the potentials In_d, Ga_d_GW, Zn, O and H, at 450 eV, in a periodic amorphous cell of about 72 metal atoms, made self-consistent at the one k-point (¼, ¼, ¼). Each run begins with a rough one in PBEsol, which in a charged cell gives a BRMIX warning, as it starts from neutral atoms. Every run is a single point at a structure that r²SCAN relaxed in our DFT code, in a cell that a learned potential had quenched. A defect's structure is a minimum from a search about one site. It needn't be the lowest there, nor its charge the stable one. The cell has one defect for about 100 O, and a uniform background cancels any charge. Its O are matched to the perfect film's by the least movement, which also names any vacant site, and a distance from the defect is from the nearest of that site and its H. r²SCAN and LAK are meta-GGAs, and HSE06 is a screened hybrid. A shift is a core electron's binding energy, as XPS sees it, less its element's mean in the perfect cell. An initial-state shift has no hole, and is that of the depth of r²SCAN's 1s level, for the metals too. A shift with the hole comes from the cost in total energy of taking an electron from one atom's O 1s, In 3d, Ga 2p or Zn 2p shell and out of the cell, while the valence electrons relax, without spin, and the atoms and the other core electrons are held. That cost less the 1s level's depth is set against its mean over eight O, or two atoms of that metal, drawn at random from the perfect cell, and the difference is added to the initial-state shift. A defect's cell is aligned with the perfect one on the levels of the half of the atoms that lie furthest from the defect. The atoms described are any hydroxyl's O, the nearest metal to any H on metal and, where electrons are trapped, the nearby metal or pair of metals whose spheres gain most s electrons in r²SCAN. Beside an H, those must also match the metals that hold the electrons in our DFT code. If that leaves no O or no metal, the most changed one is added, which is that within 4 Å whose 1s level the defect moves most, up or down. In, Ga and Zn count as bonded to O within 2.65, 2.35 and 2.5 Å, and to H within 2.45, 2.2 and 2.25, and H to O within 1.3.", "film's_making": "The film is modelled by 7 cubic, periodic and stoichiometric cells of 174 atoms, with no surface and no hydrogen of their own. A learned potential cooled each from a melt, at 30 K/ps from 1,900 to 700 K, at no pressure. Most compositions were cooled more slowly, but those like this one then tend to crystallise. 1 more of this film's cells was dropped for beginning to crystallise. r²SCAN relaxed the cells to zero pressure, though a cube keeps a shear stress of about 1 GPa, and aged them: it put a vacancy (neutral, and +2) or a proton at each O, or a hydride beside each metal atom, relaxed, undid that and relaxed again, and kept any form that was over 0.04 eV lower with no O–O or metal–metal bond. A wider search can still find lower ones. A sputtered or ALD film isn't made so, and its structure may differ.", "known_errors": "An initial-state shift can have the wrong sign beside a defect: in our first 450 or so defects, r²SCAN's hole added 0.4 to 1.0 eV at a hydroxyl, and took 0.3 to 1.0 eV from a metal with trapped electrons, 0.2 ± 0.1 from a hydride's metal and 0.1 ± 0.2 from an O beside a vacancy. Beside a charged defect that was alone, with no free carriers, the shifts would be roughly 0.2 eV higher for each positive charge and lower for each negative one, which can be 100% of them, and that isn't added. The few drawn atoms leave the zero of the shifts with a hole unsure by about 0.04 eV, or 8% of a shift of 0.5 eV. In five defects' cells, a cutoff of 600 eV or four k-points moved r²SCAN's shifts by at most 0.01 eV, or 2% of their mean size. Between gases, such shifts were within about 5% of those of PySCF with all electrons, though each metal had only two or three gases. No larger cell was tried, and no second code has repeated a film.", "lab_check": "Against hydroxyls' measured O 1s shifts in eight crystalline hydroxides and oxyhydroxides, r²SCAN's were 14% (0.16 eV) off on average, mostly too small, which passes our bar of 25%. LAK's and HSE06's were 12% off. In amorphous InGaZnO₄, ZnGa₂O₄ and ZnAl₂O₄, seven separations of O 1s from a metal's line, less the same in that metal's own oxide, were 92% (0.23 eV) off in r²SCAN, which misses that bar, though the sources themselves scatter by 0.1 to 0.3 eV. The shifts of metal–metal bonds in GaSe and InSe had the right sign and were 33% too small, but are too few for a test. No shift at a vacancy or a hydride was checked.", "series": "XPS shifts: added H atoms in amorphous In–Zn oxide (In:Zn = 5:1)", "cell": {"name": "cell 1, site 140", "atoms_with_no_defect": "In60 Zn12 O102", "side_Å": 13.3, "film's_density_g/cm³": 6.63}, "charge": "−1", "hydrogen_is": "H on metal", "atoms_within_4_Å_of_the_defect_or_described_below,_by_their_numbers_in_this_cell,_xyz_in_Å": "H 174: 0.00 0.00 0.00; Zn 67: -0.18 -1.60 0.32; In 55: 0.06 0.33 -1.87; O 104: -1.96 -0.04 1.53; O 121: 2.03 -0.09 -1.50; O 129: 1.06 1.29 2.14; O 134: -1.60 1.56 -1.56; O 140: -1.54 -2.15 -0.99; In 44: -0.97 1.67 2.11; O 169: -0.07 -1.91 2.27; Zn 63: 1.36 -0.52 2.71; O 160: 1.33 -2.78 -0.34; In 13: -3.45 -0.39 0.18; O 91: 2.99 -0.75 1.61; O 143: 0.31 -1.29 -3.23; In 49: 3.47 0.42 -0.12; O 128: -0.44 3.44 1.17; In 11: 2.21 -2.03 -2.19; O 123: 3.03 2.59 -0.05", "about_this_form": ["This form came from a search for H on metal, which usually isn't the lowest at this charge: in r²SCAN a hydroxyl beside a metal–metal bond is often lower."], "atoms": [{"line": "O 1s of atom 121", "is": "the most changed O within 4 Å", "neighbours_(and_how_many_O_each_metal_has)": "In at 2.05 Å (4 O), In at 2.06 Å (6 O), In at 2.07 Å (6 O)", "from_the_defect_Å": 2.53, "in_the_perfect_film": "Zn at 2.05 Å (5 O), In at 2.12 Å (6 O), In at 2.20 Å (6 O), In at 2.28 Å (6 O)", "moved_from_there_Å": 1.0, "initial-state_shift_in_r²SCAN_eV": -0.59, "of_which_the_change_from_the_perfect_film_eV": -0.72, "shift_with_the_hole_eV": {"r²SCAN": -0.49, "LAK": -0.52, "HSE06": -0.51}}, {"line": "Zn 2p of atom 67", "is": "the nearest metal to an H on metal", "neighbours": "O at 1.97, 1.97 and 2.03 Å; H at 1.65 Å; nearest metal In at 2.93 Å", "from_the_defect_Å": 1.65, "in_the_perfect_film": "O at 1.98, 2.05, 2.05, 2.07 and 2.35 Å; nearest metal In at 2.92 Å", "moved_from_there_Å": 0.29, "initial-state_shift_in_r²SCAN_eV": 0.5, "of_which_the_change_from_the_perfect_film_eV": 0.37, "shift_with_the_hole_eV": {"r²SCAN": 0.12, "LAK": 0.1, "HSE06": 0.06}}], "other_atoms_within_4_Å": {"columns": "the atom (and its neighbours), its distance from the defect in Å, its initial-state shift in r²SCAN, and the change in that from the perfect film, in eV", "rows": ["In 55 (4 O and 1 H, was 6 O) 1.90 0.29 -0.06", "O 104 (In3, was In3Zn) 2.49 0.09 -0.28", "O 129 (In2Zn) 2.72 -0.38 0.04", "O 134 (In3) 2.73 0.21 -0.15", "O 140 (In2Zn, was In3Zn) 2.82 -0.18 -0.37", "In 44 (4 O) 2.86 0.12 0.02", "O 169 (In2Zn2) 2.97 0.37 0.04", "Zn 63 (4 O) 3.07 0.05 0.18", "O 160 (In3Zn) 3.10 0.35 0.24", "In 13 (4 O) 3.47 0.04 -0.11", "O 91 (In3Zn) 3.48 -0.01 0.11", "O 143 (In4) 3.49 0.18 -0.04", "In 49 (6 O) 3.50 -0.09 -0.19", "O 128 (In3Zn) 3.66 0.22 0.10", "In 11 (6 O) 3.72 0.04 -0.24", "O 123 (In4) 3.99 0.37 0.04"]}, "initial-state_shifts_in_r²SCAN_of_the_cell's_102_O": {"mean_change_from_the_perfect_film_of_the_11_within_4_Å_eV": -0.09, "greatest_eV": {"here": 0.72, "at_the_same_sites_in_the_perfect_film": 0.69}, "number_over_+0.8_eV": {"here": 0, "at_the_same_sites_in_the_perfect_film": 0}}, "rough_addition_to_the_shifts_beside_the_defect_if_it_were_alone,_with_no_background_or_free_carriers,_as_a_point_charge_in_the_film's_calculated_static_permittivity_eV": -0.16, "mean_seconds_for_one_hole_on_16_vCPUs,_with_the_last_two_starting_from_r²SCAN's_orbitals": {"the start in PBEsol": 216, "r²SCAN": 291, "LAK": 502, "HSE06": 1769}, "run_times": ["r²SCAN ground state, with core levels and field gradients, in VASP, 2 runs (174 to 175 atoms): 740 to 873 s each on 16 vCPUs (AMD EPYC).", "single points with a core hole in r²SCAN, then LAK, then HSE06, in VASP, 2 runs (175 atoms): 2,407 to 3,150 s each on 16 vCPUs (Intel Xeon).", "LAK ground state, with core levels and field gradients, in VASP (175 atoms): 927 s on 16 vCPUs (AMD EPYC).", "HSE06 ground state, with core levels and field gradients, in VASP (175 atoms): 4,838 s on 16 vCPUs (AMD EPYC)."]}